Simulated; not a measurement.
{"conductor": "Cu (fcc)", "grain_boundary": "asymmetric 52.2° boundary (3 -4 0)/(2 -11 10) (Σ75)", "guest": "H", "series": ["One H atom in each repeat of the asymmetric 52.2° boundary (3 -4 0)/(2 -11 10) (Σ75) of Cu (fcc)"], "method_of_the_energies": "Plane-wave PAW DFT in our DFT code, at 0 K, without vibrations or spin–orbit coupling. The periodic cell has 251 atoms, and two boundaries about 15 Å apart, which an inversion makes alike. r²SCAN relaxed its atoms (to 0.015 eV/Å, on a coarser mesh, and without the program's test for saddles) and its third vector. The energies are single points on a mesh of 20 k-points in the whole zone, in a single layer along the normal, with a Gaussian smearing of 0.15 eV extrapolated to none, and with the search for lower electronic states on. Those in PBEsol and RPBE are on r²SCAN's structures, scaled evenly to each method's own bulk volume. The plane waves fade out smoothly around 540 eV in r²SCAN, 510 eV in PBEsol and 510 eV in RPBE. The segregation energy is the cost of moving the guest to the boundary from the perfect crystal, so a negative one favours the boundary. In the perfect crystal the guest has the lowest of 3 forms that r²SCAN relaxed, in holes that a learned potential proposed or in an atom's place. That cell is fixed, and has 144 sites and 78 k-points. Any of the host's atoms that are gained or lost count at the bulk's energy. The clean boundary has the same cutoffs and k-points.", "method_of_the_resistance": "Landauer transmission at zero bias between two semi-infinite perfect crystals, from plane-wave PAW DFT in our DFT code, in r²SCAN, PBEsol and LAK (the meta-GGA of Lebeda, Aschebrock and Kümmel), all on one structure. The junction's potential comes from a slab of 379 atoms, with about 15 Å or more of each crystal, k-points that span 38 Å or more, a Gaussian smearing of 0.1 eV and no search for lower electronic states. Each crystal's potential comes from a bulk run of its own. The plane waves fade out smoothly around 540 eV in r²SCAN, 510 eV in PBEsol and 570 eV in LAK. The conductance per area, G, is averaged over the electrons' energies at 300 K, with the atoms at rest, and is summed over 62 inequivalent k-points in r²SCAN, on a fixed mesh of 12×10. With G₁ and G₂ the perfect crystals' ballistic conductances, the specific resistance is 1/G − (1/G₁ + 1/G₂)/2, a formula that takes the arriving electrons' directions to be randomised. 1 fΩ m² is 10⁻¹⁵ Ω m². The junction is one boundary of the periodic cell, cut midway to the next on each side, and not relaxed again. The program's second, refined self-consistent run was left out.", "structure_found_by": "The clean boundary is the lowest that r²SCAN relaxed after a search on learned potentials. The learned potential PET-MAD relaxed one H atom in each of 176 of the boundary's holes, which gave 151 unlike sites that lie within 4 Å of its plane and beside a disturbed atom. This series takes that potential's three lowest, and others spread evenly over its ranks. This one was number 137 from the lowest, and r²SCAN relaxed it, with no annealing. The guests repeat with the cell.", "tests": "For three lone O and C atoms at such boundaries in Ru and Cu, finer meshes at the boundary changed the segregation energy by at most 0.025 eV (2.5%). A finer sum over k-points, with 15 Å of each crystal in place of 11, changed the added resistance by at most 3% of itself. Thicker grains weren't tested with a guest. Without one, grains about 1.7 times as thick changed the resistance by 7% in MoSi2, by 4% in Cu and by under 2% in seven other conductors. On 15 ordered grain boundaries in 11 conductors, 25 Å of each crystal in the slab changed the resistance by at most 0.5%. As a second code, SIESTA with TBtrans repeated 21 of our smaller general boundaries and faults in PBEsol, on the same structures and by the same formula. Of those, 9 had guests, and all were drawn at random. Our DFT code's whole resistance differed from SIESTA's by a median 0.9%, and by at most 19%.", "lab_check": "We found no usable measurement of what a known amount of an impurity adds to a boundary's resistance. On elemental metals' clean boundaries this method missed its lab check, as in earlier studies, since real polycrystals resisted up to several times as much. These energies haven't been compared with measurements.", "geometry": {"chosen": "At random, from the boundaries with unlike planes on the two sides that fit a small periodic cell, are turned by over 15° and lie over 10° from a symmetric one, leaving out those near Σ3 to Σ11. It stands for a general boundary, but isn't a draw from a real film's.", "lower grain": {"plane": "(3 -4 0)", "along_x": "[4 3 1]"}, "upper grain": {"plane": "(2 -11 10)", "along_x": "[5 0 -1]"}, "disorientation_deg": 52.2, "that_smallest_equivalent_rotation's_axis_from_the_boundary's_normal_deg": 90, "sigma": 75, "largest_strain_of_either_grain_in_the_plane_percent": 0.0, "r²SCAN_lattice_constants_A": [3.576, 3.576, 3.576]}, "guests_per_nm2": 1.04, "segregation_energy_eV": {"r²SCAN": 0.2, "PBEsol": 0.24, "RPBE": 0.17}, "resistance": {"r²SCAN": {"specific_resistance_fOhm_m2": 0.224, "conductance_per_fOhm_m2": 0.9262, "perfect_crystal's_ballistic_conductance_per_fOhm_m2": 1.17, "percent_of_channels_reflected": 20.7, "percent_that_must_reflect_for_want_of_a_channel_at_the_same_wavevector_of_this_cell": 3.0, "change_in_the_resistance_on_every_other_k_point_percent": 1.0}, "PBEsol": {"specific_resistance_fOhm_m2": 0.221, "conductance_per_fOhm_m2": 0.929, "perfect_crystal's_ballistic_conductance_per_fOhm_m2": 1.17, "percent_of_channels_reflected": 20.5, "percent_that_must_reflect_for_want_of_a_channel_at_the_same_wavevector_of_this_cell": 3.0, "change_in_the_resistance_on_every_other_k_point_percent": 1.1}, "LAK": {"specific_resistance_fOhm_m2": 0.231, "conductance_per_fOhm_m2": 0.9183, "perfect_crystal's_ballistic_conductance_per_fOhm_m2": 1.17, "percent_of_channels_reflected": 21.3, "percent_that_must_reflect_for_want_of_a_channel_at_the_same_wavevector_of_this_cell": 3.0, "change_in_the_resistance_on_every_other_k_point_percent": 0.4}}, "its_range_across_methods_as_percent_of_their_mean": 4.7, "resistivity_that_one_such_boundary_across_a_line_every_10_nm_would_add_uOhm_cm": {"r²SCAN": 2.24, "PBEsol": 2.21, "LAK": 2.31}, "the_clean_boundary": {"r²SCAN_energy_J_m2": 0.93, "specific_resistance_fOhm_m2": {"r²SCAN": 0.196, "PBEsol": 0.195, "LAK": 0.202}}, "added_resistance": {"fOhm_m2": {"r²SCAN": 0.028, "PBEsol": 0.026, "LAK": 0.03}, "as_percent_of_the_clean": {"r²SCAN": 14.1, "PBEsol": 13.2, "LAK": 14.7}, "agreement": "Every method has the resistance rise.", "fOhm_m2_on_every_other_k_point": {"r²SCAN": 0.027, "PBEsol": 0.026, "LAK": 0.029}}, "the_boundary": {"about": "In r²SCAN, against the perfect crystal with as many atoms. An atom is disturbed if its dozen or so nearest neighbours lie, as a root mean square, over 0.25 Å from their places on either side. Those counts, the distances and the holes are of the host's atoms alone. A guest's neighbours reach to 1.25 times its shortest bond to another element, allowing for the atoms' sizes.", "guests": [{"height_over_the_boundary's_plane_A": 4.1, "neighbours_A": [["Cu", 1.65], ["Cu", 1.65], ["Cu", 1.65], ["Cu", 1.66]], "Voronoi_volume_A3": 7.0, "Bader_charge_e": -0.29}], "the_guest_in_the_bulk": {"sort": "an added atom", "neighbours_A": [["Cu", 1.83], ["Cu", 1.83], ["Cu", 1.83], ["Cu", 1.83], ["Cu", 1.83], ["Cu", 1.83]], "Voronoi_volume_A3": 6.1, "Bader_charge_e": -0.28}, "farthest_that_a_host_atom_moved_A": 0.2, "with_the_guests": {"repeat's_area_A2": 95.9, "excess_volume_A3_per_A2": 0.23, "disturbed_atoms_per_nm2": 38.6, "thickness_of_their_layer_A": 5.7, "change_in_pairs_within_3.05_A_per_nm2": {"Cu–Cu": -11.5}, "shortest_distances_A": {"Cu–Cu": {"here": 2.3, "in_the_bulk": 2.53}}, "roomiest_hole's_distance_to_its_atoms_A": {"here": 2.02, "in_the_bulk": 1.79}}, "clean": {"repeat's_area_A2": 95.9, "excess_volume_A3_per_A2": 0.21, "disturbed_atoms_per_nm2": 38.6, "thickness_of_their_layer_A": 5.9, "change_in_pairs_within_3.05_A_per_nm2": {"Cu–Cu": -10.4}, "shortest_distances_A": {"Cu–Cu": {"here": 2.29, "in_the_bulk": 2.53}}, "roomiest_hole's_distance_to_its_atoms_A": {"here": 2.0, "in_the_bulk": 1.79}}}, "structure": {"repeat_in_the_plane_A": [[9.1162, 0.0, 0.0], [2.1037, 10.5187, 0.0]], "lower_crystal": {"fills_the_heights_below_A": -0.179, "vectors_A": [[0.7012, 3.5062, 0.0], [-8.415, 3.5062, 0.0], [-2.4544, 0.4909, 0.3576]], "atoms_A": [["Cu", 0.0, 0.0, 0.0]]}, "atoms_between_A": [["Cu", 0.695, 3.499, -0.013], ["Cu", 0.0, 0.0, 0.0], ["Cu", 1.408, 7.02, 0.013], ["Cu", 8.062, 7.504, 0.357], ["Cu", 6.654, 0.491, 0.371], ["Cu", 7.362, 3.999, 0.373], ["Cu", 5.61, 7.992, 0.706], ["Cu", 4.202, 0.978, 0.717], ["Cu", 4.909, 4.492, 0.722], ["Cu", 2.45, 4.984, 1.049], ["Cu", 1.748, 1.464, 1.057], ["Cu", 3.153, 8.488, 1.062], ["Cu", 8.395, 1.957, 1.437], ["Cu", 9.119, 5.481, 1.437], ["Cu", 9.806, 8.98, 1.437], ["Cu", 5.953, 2.46, 1.795], ["Cu", 7.348, 9.455, 1.795], ["Cu", 6.663, 5.969, 1.795], ["Cu", 4.202, 6.461, 2.123], ["Cu", 4.896, 9.939, 2.144], ["Cu", 3.504, 2.948, 2.147], ["Cu", 1.033, 3.433, 2.448], ["Cu", 2.431, 10.44, 2.485], ["Cu", 1.75, 6.962, 2.511], ["Cu", 8.411, 7.443, 2.864], ["Cu", 7.719, 3.954, 2.872], ["Cu", 6.975, 0.399, 2.889], ["Cu", 4.536, 0.894, 3.207], ["Cu", 5.941, 7.912, 3.224], ["Cu", 5.27, 4.447, 3.245], ["Cu", 2.791, 4.929, 3.509], ["Cu", 2.092, 1.376, 3.536], ["Cu", 3.483, 8.411, 3.579], ["Cu", 8.715, 1.871, 3.917], ["Cu", 9.487, 5.44, 3.943], ["Cu", 10.138, 8.905, 3.948], ["Cu", 6.296, 2.412, 4.26], ["Cu", 7.656, 9.342, 4.331], ["Cu", 7.041, 5.941, 4.332], ["Cu", 4.526, 6.394, 4.619], ["Cu", 3.875, 2.888, 4.65], ["Cu", 5.215, 9.836, 4.672], ["Cu", 1.36, 3.341, 4.847], ["Cu", 2.743, 10.364, 4.955], ["Cu", 2.099, 6.921, 5.076], ["Cu", 8.093, 3.92, 5.349], ["Cu", 8.772, 7.384, 5.39], ["Cu", 7.249, 0.289, 5.425], ["Cu", 4.833, 0.827, 5.637], ["Cu", 6.21, 7.786, 5.797], ["Cu", 5.713, 4.497, 5.8], ["Cu", 3.073, 4.793, 5.919], ["Cu", 2.438, 1.306, 6.0], ["Cu", 3.791, 8.368, 6.164], ["Cu", 8.971, 1.766, 6.393], ["Cu", 9.843, 5.391, 6.484], ["Cu", 10.395, 8.896, 6.508], ["Cu", 6.625, 2.339, 6.639], ["Cu", 7.906, 9.152, 6.926], ["Cu", 4.545, 6.24, 7.089], ["Cu", 1.57, 3.177, 7.181], ["Cu", 7.634, 6.258, 7.218], ["Cu", 4.337, 3.07, 7.237], ["Cu", 5.482, 9.853, 7.276], ["Cu", 3.049, 10.35, 7.363], ["Cu", 2.271, 7.075, 7.741], ["Cu", 8.25, 3.843, 7.778], ["Cu", 5.261, 0.741, 7.934], ["Cu", 7.67, 0.304, 8.126], ["Cu", 5.937, 7.716, 8.315], ["Cu", 2.76, 4.781, 8.326], ["Cu", 2.931, 1.559, 8.456], ["Cu", 6.033, 4.939, 8.504], ["Cu", 9.283, 8.109, 8.656], ["Cu", 9.596, 5.636, 8.957], ["Cu", 6.435, 2.568, 8.976], ["Cu", 3.731, 8.726, 9.08], ["Cu", 0.898, 3.2, 9.408], ["Cu", 1.024, 0.718, 9.482], ["Cu", 4.13, 6.293, 9.529], ["Cu", 7.26, 9.336, 9.567], ["Cu", 4.318, 3.651, 9.77], ["Cu", 7.514, 6.684, 9.841], ["Cu", 4.689, 1.258, 10.103], ["Cu", 10.647, 9.639, 10.16], ["Cu", 7.852, 4.236, 10.194], ["Cu", 1.933, 7.212, 10.286], ["Cu", 8.218, 1.771, 10.339], ["Cu", 5.026, 10.254, 10.672], ["Cu", 2.271, 4.782, 10.706], ["Cu", 5.489, 7.824, 10.808], ["Cu", 2.561, 2.244, 10.884], ["Cu", 5.766, 5.269, 11.072], ["Cu", 6.604, 0.226, 11.135], ["Cu", 8.913, 8.231, 11.227], ["Cu", 6.124, 2.806, 11.383], ["Cu", 9.264, 5.785, 11.507], ["Cu", 3.325, 8.784, 11.716], ["Cu", 9.594, 3.307, 11.817], ["Cu", 0.817, 0.769, 11.87], ["Cu", 3.687, 6.326, 11.992], ["Cu", 6.817, 9.305, 12.211], ["Cu", 3.994, 3.831, 12.26], ["H", 5.475, 0.249, 12.342], ["Cu", 7.17, 6.821, 12.408], ["Cu", 4.275, 1.38, 12.443], ["Cu", 7.508, 4.347, 12.71], ["Cu", 10.331, 9.793, 12.752], ["Cu", 7.871, 1.827, 12.847], ["Cu", 1.566, 7.332, 12.854], ["Cu", 1.889, 4.856, 13.163], ["Cu", 4.687, 10.34, 13.28], ["Cu", 5.086, 7.865, 13.336], ["Cu", 2.211, 2.355, 13.361], ["Cu", 5.409, 5.365, 13.596], ["Cu", 8.574, 8.351, 13.8], ["Cu", 5.756, 2.882, 13.847], ["Cu", 6.147, 0.366, 13.86], ["Cu", 8.915, 5.877, 14.037], ["Cu", 2.974, 8.873, 14.279], ["Cu", 9.245, 3.379, 14.295], ["Cu", 0.489, 0.863, 14.342], ["Cu", 3.314, 6.39, 14.484], ["Cu", 3.637, 3.898, 14.756], ["Cu", 6.459, 9.405, 14.785], ["Cu", 3.978, 1.412, 14.882], ["Cu", 6.816, 6.9, 14.929]], "upper_crystal": {"fills_the_heights_above_A": 15.07, "vectors_A": [[9.1162, 0.0, 0.0], [2.1037, 10.5187, 0.0], [0.3506, -2.5011, 0.1192]], "atoms_A": [["Cu", 6.809, 6.906, 15.01]]}}, "run_times": ["relaxations of the guest in the boundary's holes, on the learned potential PET-MAD (251 atoms): 463 s on 32 vCPUs (Intel Xeon).", "r²SCAN relaxation of the boundary with its guest, in our DFT code (251 atoms): 503 s on 16 vCPUs (Intel Xeon).", "r²SCAN single points of the grains' perfect crystals, in our DFT code, 2 runs (1 atoms): 8 to 14 s each on one H200.", "r²SCAN relaxation of the clean boundary, in our DFT code (249 atoms): 11 s on one H200.", "relaxations of the guest in the perfect crystal's holes, on the learned potential PET-MAD (145 atoms): 55 s on 32 vCPUs (Intel Xeon).", "r²SCAN relaxation of the guest in the perfect crystal, in our DFT code, 3 runs (144 to 145 atoms): 13 to 20 s each on one H200.", "r²SCAN single point of the perfect supercell, in our DFT code (144 atoms): 45 s on 16 vCPUs (AMD EPYC).", "r²SCAN single point of the guest in the perfect crystal, in our DFT code (145 atoms): 87 s on one H200.", "r²SCAN single point of the perfect supercell, in our DFT code (144 atoms): 127 s on one H200.", "PBEsol relaxation of the bulk, in our DFT code (1 atoms): 6 s on 16 vCPUs (AMD EPYC).", "PBEsol single point of the guest in the perfect crystal, in our DFT code (145 atoms): 83 s on one H200.", "PBEsol single point of the perfect supercell, in our DFT code (144 atoms): 35 s on one H200.", "RPBE relaxation of the bulk, in our DFT code (1 atoms): 6 s on 16 vCPUs (AMD EPYC).", "RPBE single point of the guest in the perfect crystal, in our DFT code (145 atoms): 66 s on one H200.", "RPBE single point of the perfect supercell, in our DFT code (144 atoms): 41 s on one H200.", "r²SCAN single point of the bicrystal with its guests, in our DFT code (251 atoms): 1,341 s on 32 vCPUs (AMD EPYC).", "PBEsol single point of the bicrystal with its guests, in our DFT code (251 atoms): 1,268 s on 32 vCPUs (Intel Xeon).", "PBEsol single points of the grains' perfect crystals, in our DFT code (1 atoms): 14 s on one H200.", "RPBE single point of the bicrystal with its guests, in our DFT code, in which at least one calculation stopped for want of memory: 799 s on 32 vCPUs (AMD EPYC).", "RPBE single point of the bicrystal with its guests, in our DFT code (251 atoms): 54 s on one H100.", "RPBE single points of the grains' perfect crystals, in our DFT code (1 atoms): 12 s on one H200.", "r²SCAN single point of the bicrystal, in our DFT code (249 atoms): 128 s on one H200.", "PBEsol single point of the bicrystal, in our DFT code (249 atoms): 43 s on one H200.", "RPBE single point of the bicrystal, in our DFT code (249 atoms): 45 s on one H200.", "r²SCAN transmission in our DFT code (379 atoms): 261 s on one H100.", "PBEsol transmission in our DFT code (379 atoms): 245 s on one H100.", "LAK transmission in our DFT code (379 atoms): 303 s on one H100.", "r²SCAN transmission in our DFT code (378 atoms): 236 s on one H200.", "PBEsol transmission in our DFT code (378 atoms): 226 s on one H200.", "LAK transmission in our DFT code (378 atoms): 264 s on one H200.", "r²SCAN relaxation of the boundary with its guests taken out again, in our DFT code (249 atoms): 351 s on 16 vCPUs (AMD EPYC)."]}